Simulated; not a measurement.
{"formula": "NbNi2S3", "space_group": "P2_1/m", "property": "optical response and colour of a metal", "method": {"name": "r²SCAN+rVV10", "program": "dft", "known_error": "In our tests on 21 metals, its reflectance near 633 nm missed the measured one by 4 percentage points in the median, but by 19 to 28 in copper, TiN and AuAl₂, and in an earlier test by 38 in VN."}, "notes": ["The spectrum is that of independent particles, without local fields or spin–orbit coupling. The free electrons' damping isn't calculated, but taken as 0.1 eV. The transitions between bands are smeared by 0.1 eV, and their lifetimes, which would smooth peaks and dips, are left out.", "A reflectance is a flat surface's at normal incidence, and the colour is that of its mirror reflection in daylight. They and ε are means over polarisations. The film is free-standing and has that mean ε, and the sunlight is AM1.5G. The sphere is far smaller than the wavelength, and a value for a range is a mean over photon energy.", "Local fields would change ε most for light polarised perpendicular to its layers.", "The lowest plasmon is taken as the first energy at which ε₁ rises through zero with an ε₂ under 2, or under 5 if that zero is sharp. The strongest peak of energy loss can lie far higher."], "values": {"unscreened_plasma_energy_of_free_electrons_eV": 1.89, "least_unscreened_plasma_energy_over_polarisations_eV": 0.91, "polarisation_of_plasmon_and_onset": "in the direction in which the crystal conducts best", "lowest_plasmon_eV": 4.77, "interband_onset_eV": null, "width_of_clear_window_above_plasmon_eV": 0.0, "reflectance_percent": {"450 nm": 39, "550 nm": 39, "633 nm": 38, "650 nm": 38}, "permittivity_at_633_nm": {"ε1": 8.3, "ε2": 12}, "interband_ε2": {"0.5 eV": 21, "0.75 eV": 10, "1 eV": 11, "1.25 eV": 8.0, "1.5 eV": 9.0, "2 eV": 12, "3 eV": 11, "5 eV": 4.0}, "colour_CIELAB": {"L*": 68, "a*": -1, "b*": 0, "C*": 1}, "sunlight_absorbed_by_an_opaque_piece_percent": 61, "daylight_through_a_10_nm_film_percent": 34, "width_of_hyperbolic_range_eV": 0.0, "absorption_of_a_small_sphere_in_water_um2_per_um3": {"400 to 700 nm": 11, "700 to 1350 nm": 5.6}, "mean_interband_ε2_from_800_to_2500_nm": 10}, "structure": {"cell": {"a": 6.475, "b": 3.483, "c": 9.205, "beta": 100.33}, "sites": [["Ni", "2e", 0.0718, 0.25, 0.4222], ["Ni", "2e", 0.5892, 0.25, 0.0876], ["Nb", "2e", 0.231, 0.25, 0.7058], ["S", "2e", 0.5764, 0.25, 0.84], ["S", "2e", 0.732, 0.25, 0.4964], ["S", "2e", 0.9447, 0.25, 0.1726]], "relaxed_in": "r²SCAN+rVV10", "starting_structure": "a calculated one from the Alexandria database"}, "ground_state": {"method": "r²SCAN+rVV10", "program": "dft", "energy_above_hull_meV_per_atom": 114, "magnetic_order": "none"}, "notes_on_the_results": {"notes": ["The free electrons' plasma energy is 1.89 eV (2.8 along b, 1.3 at 44° from a and 0.9 at 33° from c). The plasmon is given for light polarised in the direction in which the crystal conducts best. That polarisation's ε₁ first rises through zero at 1.18 eV, but with an ε₂ of 12 that is too damped to count as a plasmon. The lowest zero that is sharp, or has little loss, is the plasmon at 4.77 eV.", "Up to 8 eV, the mean ε₂ of the transitions between bands has local peaks of 13 at 2.6 eV and 8.6 at 6.5 eV. For light polarised in the direction in which the crystal conducts best, the ε₂ of the transitions between bands is already over 1 at 0.3 eV, the lowest energy that is looked at, so no onset is given. It is over 1 at the plasmon, so no clear window, in which it would stay under 1, opens there.", "At 633 nm, by axis, ε is 5.6 + 14i along b, 6.7 + 3.9i at 34° from a and 13 + 19i at 44° from c. Depending on the polarisation, the reflectance runs from 24 to 48%, a contrast of 24 points.", "Between 0.5 and 5 eV, a small sphere of it in water absorbs with its most prominent peak at 4.67 eV, where its cross-section for each volume is 65 μm² per μm³ and ε is −1.1 + 4.0i for the polarisation that absorbs most. The sphere's plasmon needs ε₁ near −3.5 and a small ε₂.", "From 3.02 eV to 5.18 eV, ε₁ is negative for one polarisation and positive for another, and that is the widest of several such stretches. But to count as hyperbolic it has to be larger in size than ε₂ in both, and no such range is 0.05 eV wide. Within that stretch it comes nearest at 3.56 eV, where ε is −6.0 + 9.5i at 42° from c and 6.0 + 3.9i at 31° from a."]}, "run_times": {"this_property": ["r²SCAN+rVV10 single point with independent-particle optics (12 atoms, 294 k-points, 147-point k-mesh for the optics, 159 bands, k·p interpolation between the k-points): 36 s on 16 vCPUs (AMD EPYC)."]}}